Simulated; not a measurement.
{"subject": "Segregation of B as an interstitial to the (114)[1-10] symmetric tilt boundary of WSi2 (C11b)", "series": ["Guests as interstitials at the (114)[1-10] symmetric tilt boundary of WSi2 (C11b), in which the guest changes", "B as an interstitial at the grain boundaries of WSi2 (C11b), in which the boundary changes"], "method": "Plane-wave PAW r²SCAN, at a cutoff of 330 eV, with no spin–orbit coupling, zero-point energy or entropy. The periodic cell has 144 sites and one guest for every 0.82 nm² of the boundary, 9.1 Å from its images. Its size is fixed, and its second boundary, whose atoms are held, is 12.0 Å away. The learned potential PET-MAD proposed forms at the boundary from 66 starts. r²SCAN relaxed 6 of those forms, mostly the likeliest to be lowest. The perfect crystal, in a cell of 81 sites, was searched likewise. Throughout, the perfect crystal included, the guest is an added atom. It may prefer another sort of site, which isn't compared here. A guest beside a vacancy wasn't tried, and a large one may lie lower there. Relaxations ran to 0.015 eV/Å, looser than the program's default, on 4 k-points with a Gaussian smearing of 0.25 eV. Each energy is a single point on 29 k-points, at a smearing of 0.15 eV, with a search for lower electronic states, extrapolated to no smearing. In those the program solves a few k-points and interpolates to the rest, which isn't its default, and the search's trials take a coarser mesh. The other cells' meshes are about as dense. The other methods are such single points on r²SCAN's lowest structures, scaled to their own volume of WSi2: PBEsol (330 eV, lengths × 0.9988) and RPBE (330 eV, lengths × 1.011). Neighbours are an element's atoms up to 1.25 times as far as its nearest. A Bader charge is left out where the program warned that the basins are ill-defined. A segregation energy is a form's energy less that of the guest's lowest form in the perfect crystal, so a negative one means that the boundary binds it. The perfect crystal's lowest form was also relaxed in r²SCAN in a cell of 432 sites. That changes its lowest energy by -0.40 eV in r²SCAN, -0.30 eV in PBEsol and -0.27 eV in RPBE, and the segregation energies count from there. Whether the guest would dissolve or precipitate isn't tested.", "known_errors": "In our tests on 6 cases in conducting compounds, twice the area moved the lowest segregation energy by 0.03 eV on average (3% of the mean size, and at most 0.05 eV), and the change in the work of separation by 0.02 eV on average (2% of the mean size, and at most 0.03 eV). Harder searches on other potentials found a form over 0.05 eV lower, in the bulk or at the boundary, in 1 of 20 random cases, and on the faces in 1 of 20. The wider cells were of NiAl, RuAl and TiN, the searches were in those, ZrN and TaN, and neither had a silicide or an antisite. An added guest in a conducting compound has many forms. In MoSi2 and WSi2 a defect's energy can converge slowly with the cell's size. So a weak binding's sign may differ at a lower coverage. ", "lab_check": "Too few measurements could be compared to pass or fail our segregation energies in conducting compounds. Against the only one, a loosely measured free energy in NiAl, r²SCAN bound the guest too strongly, by 438% of the measured size.", "clean_boundary": {"method": "r²SCAN", "crystal": "C11b", "disorientation_deg": 81.48, "energy_J_m2": 2.038, "excess_volume_A": 0.17, "work_of_separation_J_m2": 3.56, "roomiest_hole_radius_A": 2.04, "roomiest_hole_radius_in_the_bulk_A": 1.74, "repeat_in_coincidence_cells": 1, "found_by": "A search of 1,028 trials on interatomic potentials, ranked by the learned PET-MAD, varied the grains' slide, the boundary's number of atoms and its repeat, at the crystal's composition. r²SCAN relaxed the lowest candidates, and this is the lowest of those that ended soundly, or the simplest that ties with it. Another form lies within 3% of its energy."}, "in_the_perfect_crystal": [{"form": "interstitial", "r²SCAN": {"nearest_site_of_the_clean_cell_A": 1.74, "guest_to_neighbours_A": {"Si": [1.99, 1.99, 1.99, 1.99], "W": [2.49, 2.49, 2.49, 2.49]}, "guest_Voronoi_volume_A3": 8.9, "largest_move_of_the_host_A": 0.26, "guest_Bader_charge_e": -2.38}}], "at_the_boundary": [{"form": "interstitial, 0.6 Å from the plane", "such_places_per_nm2": 3.68, "r²SCAN": {"nearest_site_of_the_clean_cell_A": 1.75, "guest_to_neighbours_A": {"Si": [1.97, 2.03, 2.09], "W": [2.25, 2.27, 2.38, 2.73]}, "guest_Voronoi_volume_A3": 10.3, "largest_move_of_the_host_A": 0.36, "guest_Bader_charge_e": -1.74, "segregation_energy_eV": -1.85}}, {"form": "interstitial, 0.4 Å from the plane", "such_places_per_nm2": 3.68, "r²SCAN": {"nearest_site_of_the_clean_cell_A": 1.85, "guest_to_neighbours_A": {"Si": [1.99, 2.06, 2.12, 2.23], "W": [2.22, 2.22]}, "guest_Voronoi_volume_A3": 9.8, "largest_move_of_the_host_A": 0.17, "guest_Bader_charge_e": -1.84, "segregation_energy_eV": -1.73}}, {"form": "interstitial, 3.2 Å from the plane", "such_places_per_nm2": 3.68, "r²SCAN": {"nearest_site_of_the_clean_cell_A": 1.72, "guest_to_neighbours_A": {"Si": [1.98, 1.99, 2.04, 2.08], "W": [2.37, 2.41, 2.44, 2.58]}, "guest_Voronoi_volume_A3": 9.0, "largest_move_of_the_host_A": 0.35, "guest_Bader_charge_e": -2.15, "segregation_energy_eV": -1.03}}, {"form": "interstitial, 0.6 Å from the plane", "such_places_per_nm2": 3.68, "r²SCAN": {"nearest_site_of_the_clean_cell_A": 1.13, "guest_to_neighbours_A": {"Si": [1.96, 2.06, 2.19, 2.41], "W": [2.32, 2.33, 2.42]}, "guest_Voronoi_volume_A3": 10.1, "largest_move_of_the_host_A": 0.85, "segregation_energy_eV": -0.96}}, {"form": "interstitial, 1.0 Å from the plane", "such_places_per_nm2": 3.68, "r²SCAN": {"nearest_site_of_the_clean_cell_A": 1.63, "guest_to_neighbours_A": {"Si": [2.05, 2.13, 2.17, 2.38], "W": [2.06, 2.06, 2.38]}, "guest_Voronoi_volume_A3": 9.6, "largest_move_of_the_host_A": 0.49, "guest_Bader_charge_e": -1.38, "segregation_energy_eV": -0.63}}], "lowest_form": {"segregation_energy_eV": {"r²SCAN": -1.85, "PBEsol": -1.87, "RPBE": -1.79}, "agreement": "The methods agree on the sign. In r²SCAN, PBEsol and RPBE the boundary binds the guest. They span 0.08 eV, or 4% of the largest."}, "cohesion": {"method": "The cell is parted at the weakest cut that was found for the clean boundary (others may be as weak) by 13 Å of vacuum, with a dipole correction, and relaxed. The change in the work of separation is the guest's energy on the faces less that in its lowest form at the boundary (Rice and Wang's measure), so a positive one strengthens it and a negative one embrittles it. This is ideal brittle parting, with no plasticity, and it matters only as far as the guest gathers there. r²SCAN relaxed 6 of the potential's forms on the faces.", "lab_check": "Too few measurements could be compared to pass or fail our changes to cohesion in conducting compounds. r²SCAN had the right sign for 0 of 2 guests that mechanical tests find to strengthen NiAl's boundaries, or for 2 of 2 with the guest left where the cut finds it. No other compound was checked.", "with_the_guest_in_its_lowest_form_on_or_just_under_either_face": {"form": "added, 1.8 Å beneath the outermost plane of a face that ends in Si, on a site of Si, whose atom it has pushed out", "r²SCAN": {"site_without_the_guest": {"neighbours": "2 Si at a mean 2.50 Å and 4 W at a mean 2.60 Å"}, "guest_off_that_site_A": 0.39, "guest_to_neighbours_A": {"Si": [2.19, 2.21, 2.31], "W": [2.31, 2.34, 2.34, 2.56]}, "guest_Voronoi_volume_A3": 14.3, "largest_move_of_the_host_but_for_the_pushed_atom_A": 0.47, "guest_Bader_charge_e": -0.98, "change_in_work_function_eV": 0.14, "segregation_energy_eV": -2.9}, "change_in_work_of_separation_eV_per_guest": {"r²SCAN": -1.06, "PBEsol": -1.07, "RPBE": -0.99}, "at_this_coverage": {"r²SCAN": {"J_m2": -0.21, "percent_of_the_clean_work": -5.8}}, "agreement": "The methods agree on the sign. In r²SCAN, PBEsol and RPBE it lowers the work of separation of the boundary. They span 0.08 eV, or 7% of the largest."}, "with_the_guest_left_where_that_cut_finds_it": {"form": "added, 0.6 Å beneath the outermost plane of a face that ends in Si, though open to the vacuum", "r²SCAN": {"guest_to_neighbours_A": {"Si": [1.91, 1.96], "W": [2.19, 2.2]}, "largest_move_of_the_host_A": 0.5, "guest_Bader_charge_e": -1.64, "change_in_work_function_eV": -0.04, "segregation_energy_eV": -2.49}, "change_in_work_of_separation_eV_per_guest": {"r²SCAN": -0.65, "PBEsol": -0.56, "RPBE": -0.63}, "at_this_coverage": {"r²SCAN": {"J_m2": -0.13, "percent_of_the_clean_work": -3.6}}, "agreement": "The methods agree on the sign. In r²SCAN, PBEsol and RPBE it lowers the work of this parting, which isn't the easiest. They span 0.09 eV, or 14% of the largest."}}, "structure": {"about": "The lowest form at the boundary, relaxed in r²SCAN, in Å, from the guest outwards. The boundary is normal to z.", "cell": [[6.813, -5.988, 0.0], [6.813, 5.988, 0.0], [0.0, 0.0, 24.01]], "atoms": "B 0.00 0.00 0.00; Si -0.74 -0.04 1.82; Si 1.38 -1.06 1.06; Si 0.04 1.47 -1.48; W -2.11 0.57 -0.53; W -0.03 -1.13 -1.97; W 2.25 0.61 -0.49; W -0.39 2.44 1.15; Si -0.26 -2.92 -0.08; Si 2.24 -1.96 -0.99; Si -2.28 -2.00 -1.03; W 1.65 0.75 2.81; Si -3.36 -1.06 0.82; Si -0.53 -2.76 2.31; Si 2.01 3.07 -0.06; Si 2.28 -0.28 -2.92; Si -2.28 -0.28 -2.94; Si -2.58 2.98 -0.07; Si 0.02 0.57 -3.93; Si -2.26 2.27 -2.46; W -2.92 0.73 2.71; Si 2.31 2.28 -2.46; Si -0.61 1.60 3.69; W 1.81 -3.47 1.22; Si 1.72 -1.85 3.28; Si 3.81 0.01 1.68; Si 0.02 4.05 -1.01; W -0.60 -0.99 4.17; Si 1.73 3.24 2.31; Si 0.02 -3.72 -2.45; W -2.65 -3.49 1.15; W 0.02 3.15 -3.41; Si -2.84 -1.83 3.19; Si 0.01 -2.02 -4.41; Si -2.83 3.26 2.30; Si -4.52 1.38 -1.29; Si 4.57 1.37 -1.31; W 2.28 -2.86 -3.40; W -2.25 -2.87 -3.41; W 4.51 -1.15 -1.92; W -4.55 -1.13 -1.94; Si -1.16 4.88 0.83; Si -0.56 4.16 3.18; W 0.06 -5.38 -0.46; Si 1.67 -0.13 5.19; Si -5.28 -0.02 1.65; Si 1.66 2.43 4.72; W -2.25 1.42 -4.90; W 2.29 1.42 -4.89; Si 3.94 1.58 3.68; W 3.95 -0.99 4.18; Si -2.88 -0.13 5.15; Si -0.62 -3.57 4.71; W -0.65 -5.26 2.72; Si -2.25 -1.16 -5.40; Si 2.29 -1.16 -5.39; Si 1.64 -4.42 3.68; Si -4.53 0.58 -3.89; Si 4.55 0.57 -3.89; Si -2.89 2.42 4.70; Si -0.62 0.73 6.17; Si 0.02 2.26 -5.87; Si -2.26 3.99 -4.37; W 0.03 -0.31 -6.37; Si 0.00 5.73 -2.90; W 1.65 -2.70 5.68; W -0.62 3.29 5.66; Si -4.52 -1.99 -4.37; W -5.15 -0.98 4.16; W 0.02 -4.57 -4.89; W -2.89 -2.70 5.66; Si -0.62 -1.86 6.66; Si 0.02 4.84 -5.39; Si -2.25 -3.74 -5.87; Si 2.29 -3.73 -5.86; Si 3.93 0.73 6.17; Si 0.02 -2.88 -6.88; W 1.65 1.57 7.14; Si -2.24 0.56 -7.33; Si 2.30 0.56 -7.32; W -4.51 -0.31 -6.36; W 4.57 -0.31 -6.36; W -2.90 1.57 7.13; Si -2.25 3.11 -6.88; Si 2.29 3.11 -6.88; Si 1.64 -1.01 7.67; Si 3.92 -1.85 6.65; Si 1.65 4.14 6.64; Si 6.21 -0.14 5.15; Si -5.16 0.72 6.17; Si -2.90 -1.01 7.66; W -0.62 -4.42 7.13; W -2.25 -2.03 -7.85; W 2.29 -2.03 -7.85; Si 0.04 1.40 -8.35; Si -0.62 2.41 8.14; W -0.63 -0.14 8.62; W 0.02 3.96 -7.85; Si -0.01 -1.19 -8.83; Si 1.65 -3.58 8.15; Si 0.03 -5.43 -7.32; Si -0.63 4.98 7.66; Si 3.92 2.41 8.14; W 3.91 -0.14 8.62; Si -0.62 -2.74 9.12; Si -4.50 1.40 -8.35; Si 4.58 1.39 -8.35; Si 1.62 0.72 9.58; W -2.19 2.24 -9.31; Si 1.65 3.25 9.11; W 2.36 2.24 -9.30; Si 2.24 -0.28 -9.71; Si -2.30 -0.28 -9.71; Si 4.53 -1.19 -8.83; Si -4.55 -1.19 -8.83; W 0.09 -3.75 -9.31; Si -2.92 0.72 9.57; W -5.17 -0.14 8.62; Si -2.89 3.25 9.11; W 1.67 -1.86 10.09; W -2.87 -1.86 10.09; Si 0.16 2.99 -10.33; W -0.16 0.49 -10.82; Si -0.67 1.61 10.71; W -0.60 4.13 10.09; Si -0.65 -5.27 9.57; Si -2.11 -3.00 -10.33; Si 2.43 -3.00 -10.33; Si -0.62 -1.04 11.00; Si -0.03 5.70 -9.71; Si 0.55 -1.93 -11.20; Si 3.87 1.61 10.71; Si 1.60 -4.38 10.71; W 4.38 0.49 -10.82; Si 3.92 -1.04 11.00; W -4.70 0.49 -10.82; W 1.55 2.39 11.54; Si -1.72 4.06 -11.20; Si -3.99 -1.93 -11.20; Si 1.98 -0.03 11.94; W -0.72 -3.60 11.54; W -2.99 2.39 11.54; Si -5.17 -1.04 11.00; Si -2.56 -0.03 11.94; Si 6.52 -0.03 11.94"}, "run_times": ["relaxations with the learned potential PET-MAD, which propose the guest's sites, 4 runs (81 to 144 atoms): 110 to 339 s each on 16 vCPUs (AMD EPYC, Intel Xeon).", "r²SCAN relaxation, 23 runs (81 to 145 atoms): 47 to 1,113 s each on 8 vCPUs (AMD EPYC, Intel Xeon).", "r²SCAN single point, with a search for lower electronic states, in the DFT code, 4 runs (81 to 82 atoms): 194 to 256 s each on 8 vCPUs (AMD EPYC).", "PBEsol stresses of the perfect crystal, for its lattice, in the DFT code (3 atoms): 22 s on 16 vCPUs (AMD EPYC).", "PBEsol single point, with a search for lower electronic states, in the DFT code, 4 runs (81 to 82 atoms): 87 to 320 s each on 8 vCPUs (AMD EPYC, Intel Xeon).", "RPBE stresses of the perfect crystal, for its lattice, in the DFT code (3 atoms): 25 s on 16 vCPUs (AMD EPYC).", "RPBE single point, with a search for lower electronic states, in the DFT code, 4 runs (81 to 82 atoms): 109 to 340 s each on 8 vCPUs (AMD EPYC, Intel Xeon).", "r²SCAN single point, with a search for lower electronic states, in the DFT code, 8 runs (144 to 145 atoms): 20 to 33 s each on one H200.", "PBEsol single point, with a search for lower electronic states, in the DFT code, 2 runs (145 atoms): 17 to 24 s each on one H200.", "PBEsol single point, with a search for lower electronic states, in the DFT code, 5 runs (144 to 433 atoms): 15 to 29 s each on one H100.", "RPBE single point, with a search for lower electronic states, in the DFT code, 4 runs (144 to 145 atoms): 15 to 23 s each on one H200.", "r²SCAN single point, with a search for lower electronic states, in the DFT code (145 atoms): 427 s on 16 vCPUs (AMD EPYC).", "RPBE single point, with a search for lower electronic states, in the DFT code, 3 runs (145 to 433 atoms): 22 to 31 s each on one H100.", "r²SCAN relaxation (433 atoms): 16 s on one H100.", "r²SCAN single point, with a search for lower electronic states, in the DFT code, 2 runs (432 to 433 atoms): 51 to 52 s each on one H100."]}